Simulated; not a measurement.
{"formula": "InTiS2", "space_group": "R-3m", "property": "optical response and colour of a metal", "method": {"name": "r²SCAN", "program": "dft", "known_error": "In our tests on 21 metals, its reflectance near 633 nm missed the measured one by 4 percentage points in the median, but by 19 to 28 in copper, TiN and AuAl₂, and in an earlier test by 38 in VN."}, "notes": ["The spectrum is that of independent particles, without local fields or spin–orbit coupling. The free electrons' damping isn't calculated, but taken as 0.1 eV. The transitions between bands are smeared by 0.1 eV, and their lifetimes, which would smooth peaks and dips, are left out.", "The lowest plasmon is taken as the first energy at which ε₁ rises through zero with an ε₂ under 2, or under 5 if that zero is sharp. The strongest peak of energy loss can lie far higher."], "structure": {"cell": {"a": 3.388, "c": 25.78}, "sites": [["In", "3a", 0, 0, 0], ["Ti", "3b", 0, 0, 0.5], ["S", "6c", 0, 0, 0.1111]], "relaxed_in": "r²SCAN", "starting_structure": "a calculated one from the Alexandria database"}, "values": {"unscreened_plasma_energy_of_free_electrons_eV": 4.49, "least_unscreened_plasma_energy_over_polarisations_eV": 2.24, "polarisation_of_plasmon_and_onset": "across c", "lowest_plasmon_eV": 7.78, "interband_onset_eV": null, "reflectance_percent": {"450 nm": 45, "550 nm": 54, "633 nm": 55, "650 nm": 55}, "permittivity_at_633_nm": {"ε1": -3.6, "ε2": 11}, "interband_ε2": {"0.5 eV": 22, "0.75 eV": 24, "1 eV": 29, "1.25 eV": 17, "1.5 eV": 12, "2 eV": 10, "3 eV": 4.0, "5 eV": 8.7}, "plasmonic_quality_−ε1/ε2_at_633_nm": 0.34, "colour_CIELAB": {"L*": 78, "a*": -2, "b*": 9, "C*": 9}, "sunlight_absorbed_by_an_opaque_piece_percent": 44, "daylight_through_a_10_nm_film_percent": 40, "width_of_hyperbolic_range_eV": 0.33, "absorption_of_a_small_sphere_in_water_um2_per_um3": {"400 to 700 nm": 33, "700 to 1350 nm": 4.9}, "mean_interband_ε2_from_800_to_2500_nm": 21}, "ground_state": {"method": "r²SCAN", "program": "dft", "energy_above_hull_meV_per_atom": 19, "magnetic_order": "none"}, "notes_on_the_results": {"notes": ["A reflectance is a flat surface's at normal incidence, and the colour is that of its mirror reflection in daylight. They and ε are means over polarisations. The film is free-standing, and the sunlight is AM1.5G. The sphere is far smaller than the wavelength, and a value for a range is a mean over photon energy.", "The crystal is so anisotropic that the film is calculated from the whole tensor of ε, and not from its mean. The film's value is the daylight that passes through flat grains which are much wider than the wavelength, averaged over all their orientations, for unpolarised light that falls face on. A single crystal 10 nm thick would pass 37 to 44%, depending on its orientation. A film whose grains are far smaller than its thickness would pass 40%, by Bruggeman's effective medium. We haven't tested either model of the grains against a measured film, and grains of a size between them can give a value outside both.", "The free electrons' plasma energy is 4.49 eV (5.3 across c and 2.2 along c). The plasmon is given for light polarised across c, where the crystal conducts best. That polarisation's ε₁ first rises through zero at 3.18 eV, but with an ε₂ of 3.0 that is too damped to count as a plasmon. With such a loss a zero counts only if its width is under a fifth of its energy, and this one's width is 0.71 eV. The lowest zero that is sharp, or has little loss, is the plasmon at 7.78 eV. By axis, the lowest plasmons are: 7.78 eV (a zero at 3.18 eV is too damped) across c and none under 8 eV (a zero at 0.57 eV is too damped) along c.", "Up to 8 eV, the mean ε₂ of the transitions between bands has local peaks of 29 at 1.0 eV and 8.9 at 4.8 eV. For light polarised across c, the ε₂ of the transitions between bands is already over 1 at 0.3 eV, the lowest energy that is looked at, so no onset is given. A clear window, in which it stays under 1 just above the plasmon, is looked for only where the plasmon lies under 5 eV.", "At 633 nm, by axis, ε is −8.8 + 11i across c and 6.7 + 10i along c. Depending on the polarisation, it reflects 65% across c and 36% along c, a contrast of 28 points by the unrounded values.", "Between 0.5 and 5 eV, a small sphere of it in water absorbs with its most prominent peak at 2.92 eV, where its cross-section for each volume is 58 μm² per μm³ and ε is −2.2 + 3.6i for the polarisation that absorbs most. The sphere's plasmon needs ε₁ near −3.5 and a small ε₂.", "From 1.29 eV to 1.62 eV the crystal is hyperbolic: ε₁ is negative for one polarisation and positive for another, and in both larger in size than ε₂. The loss matters least at 1.52 eV, where ε is −16 + 14i across c and 18 + 8.1i along c. Its lower end is set by the negative ε₁, and just beyond it ε is −22 + 22i across c. Its upper end is set by the positive ε₁, and just beyond it ε is 14 + 15i along c."]}, "run_times": {"this_property": ["r²SCAN single point with independent-particle optics (4 atoms, 784 k-points, 50 bands, k·p interpolation between the k-points): 28 s on 4 vCPUs (AMD EPYC)."]}}